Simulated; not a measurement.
{"formula": "Rh5PdPt6", "space_group": "Immm", "property": "orbital make-up of the electronic states", "method": {"name": "r²SCAN, with Löwdin's projections of the states", "program": "our DFT code", "known_error": "In our tests on 61 crystals, our DFT code and VASP agreed within 0.05 eV on a centre and 1 point on a share nine times in ten, but another choice of orbitals often changes a share by 10 to 60% of itself, and typically moves a centre by 0.1 eV, or by 0.3 for an early metal's d and 0.7 for a metal's p."}, "notes": ["Our DFT code projects the states on free atoms' orbitals, made orthogonal by Löwdin's method, and our own script averages over energy, so counts and shares are approximate.", "A shell's centre is the mean energy of the middle 80% of its filled states, over all its element's atoms, and its marks are the means around their 10% and 90% points. Its count includes its share of the bonds, so a formally empty shell has one too.", "Energies are from the Fermi level, and states are counted down to −12 eV. A shell may have gaps between its marks, so its centre is a mean and needn't be a level. Weight in a distant band can pull a mark far out, and the centre too.", "Densities of states are of both spins, and are converged to about 5%, except beside narrow peaks and in dips. Those at the Fermi level are averaged over about 0.1 eV, so beside a steep edge they take in its tail.", "The rest of the states lies in shells that aren't named, such as most elements' outer s, or in no orbital, as between the atoms. Most metals' empty p shells aren't projected on, so their neighbours' counts and shares take in part of that weight.", "These states are calculated without spin–orbit coupling, which would split Pt 5d.", "The remaining notes are on the crystal's structure and ground state.", "The magnetic orders were compared without spin–orbit coupling, which is strong on Rh, and can change which is lowest.", "r²SCAN can give a metal moments that are too large, or that the real one lacks, and can choose the wrong order."], "structure": {"cell": {"a": 3.874, "b": 7.816, "c": 11.644}, "sites": [["Rh", "2a", 0, 0, 0], ["Rh", "4i", 0, 0, 0.331], ["Rh", "4j", 0.5, 0, 0.168], ["Pd", "2d", 0.5, 0, 0.5], ["Pt", "4h", 0, 0.2527, 0.5], ["Pt", "8l", 0, 0.2486, 0.167]], "relaxed_in": "r²SCAN", "starting_structure": "a calculated one from the Alexandria database"}, "values": {"filled_shells": {"Rh 4d": {"electrons_per_atom": 8.2, "centre_eV": -2.76, "lower_mark_eV": -5.7, "upper_mark_eV": -0.5}, "Pd 4d": {"electrons_per_atom": 9.2, "centre_eV": -3.02, "lower_mark_eV": -5.6, "upper_mark_eV": -0.7}, "Pt 5d": {"electrons_per_atom": 8.9, "centre_eV": -3.67, "lower_mark_eV": -6.0, "upper_mark_eV": -0.9}}, "states_at_the_fermi_level_per_eV_per_atom": 1.51, "mean_states_per_eV_per_atom_in_ranges_from_the_fermi_level": {"−1.5 to 0 eV": 1.31, "−0.3 to 0 eV": 1.55, "0 to 0.3 eV": 1.25, "0 to 1.5 eV": 0.77}, "shares_at_the_fermi_level_percent": {"Rh 4d": 51, "Pt 5d": 39, "Pd 4d": 6, "the rest": 4}, "states_at_the_fermi_level_per_eV_per_atom_of_its_element": {"Rh 4d": 1.86, "Pd 4d": 1.03, "Pt 5d": 1.17}}, "ground_state": {"method": "r²SCAN", "program": "our DFT code", "energy_above_hull_meV_per_atom": 12, "magnetic_order": "ferromagnetic"}, "notes_on_the_results": {"notes": ["Within 1.5 eV of the Fermi level the density of states, per eV and atom and averaged over about 0.1 eV, is highest (1.59) at −0.15 eV. Within 1.5 eV of the Fermi level it is lowest (0.25) at +1.40 eV.", "The remaining notes are on the crystal's structure and ground state.", "Spin–orbit coupling takes the ground state's largest spin moment from 0.76 to 0.46 μB."]}, "run_times": {"this_property": ["Our DFT code, r²SCAN single point with density of states (12 atoms, 10×10×10 k-mesh, 19×19×19 k-mesh for the density of states, spin-polarised): 5.4 min on 16 vCPUs (Intel Xeon)."]}}